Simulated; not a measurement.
{"formula": "NiMnF6", "space_group": "R-3", "property": "surface energy and band edges", "of": {"face": "(1 0 -1 1)", "termination": "half a plane of Ni, with F at 0.54 Å beneath it as cut"}, "method": {"name": "r²SCAN+U (U = 2.4 eV on Ni and 1.7 eV on Mn) on a slab", "program": "dft"}, "notes": ["The cut leaves half of one plane on each side, and a face that ends in a whole plane can have very different values.", "The cut breaks 13.2 Ni–F (1.99 Å) bonds per nm², for the two new faces together.", "With a U, the d or f electrons at a face may have several states, and no other was sought.", "The slab is bare and stoichiometric. A learned potential (PET-OMat) chose its cut and starting positions, from which r²SCAN+U relaxed it, with its middle held.", "The remaining notes are on the crystal's structure and ground state.", "In our tests on five chlorides and bromides, the gap in r²SCAN with a U was up to 1.5 eV too narrow. We have tested no fluoride, whose gap may be several eV too narrow.", "r²SCAN+U can choose the wrong magnetic order, or give one to a crystal that really has none."], "caution": "Some of these results are doubtful; see the notes after them.", "structure": {"cell": {"a": 4.906, "c": 13.204}, "sites": [["Ni", "3a", 0, 0, 0], ["Mn", "3b", 0, 0, 0.5], ["F", "18f", 0.0184, 0.3796, 0.2461]], "relaxed_in": "r²SCAN+U (U = 2.4 eV on Ni and 1.7 eV on Mn)", "starting_structure": "a calculated one from the Materials Cloud three-dimensional crystals database, as copied in the data set Massive Atomic Diversity", "slab": {"atoms": 48, "thickness_A": 12.1, "surface_cell": {"a": 4.91, "b": 9.25, "gamma": 90.0}}}, "values": {"surface_energy_J_per_m2": null, "ionisation_energy_eV": null, "electron_affinity_eV": null}, "ground_state": {"method": "r²SCAN+U", "program": "dft", "energy_above_hull_meV_per_atom": 0, "magnetic_order": "ferromagnetic"}, "notes_on_the_results": {"notes": ["More than 3.5 Å below the face, neighbouring atoms move 1.0 Å against each other as the slab relaxes, so it may no longer be a piece of this crystal. So its figures are unreliable, and none is given as a value."], "on_the_method": {"known_error": "None applies, since it gives no value."}}, "run_times": {"this_property": ["The learned potential PET-OMat, first guess at the structure, which DFT may not use (8 atoms): 9 s on 4 vCPUs (Intel Xeon).", "The learned potential PET-OMat, screening and relaxations of candidate slabs, 3 runs (at most 96 atoms): from 96 s (1 face) to 7.1 min (14 faces) on 16 vCPUs (AMD EPYC), summing to 11 min.", "r²SCAN+U relaxation in a fixed cell, 5 runs (spin-polarised, cell with vacuum): from 24 s (24 atoms, 16 k-points, 5 steps) to 77 s (80 atoms, 8 k-points, 3 steps) on 16 vCPUs (AMD EPYC), summing to 4.5 min.", "r²SCAN+U single point, 8 runs (spin-polarised): from 12 s (24 atoms, 9 k-points, cell with vacuum) to 94 s (80 atoms, 15 k-points, cell with vacuum) on 16 vCPUs (AMD EPYC), summing to 4.8 min.", "r²SCAN+U single point, 2 runs (spin-polarised): 17 s (8 atoms, 140 k-points) and 39 s (16 atoms, 90 k-points) on 4 vCPUs (AMD EPYC).", "r²SCAN+U single point with band energies, 2 runs (spin-polarised, cell with vacuum): 1.8 min (40 atoms, 20 k-points, bands at 38 k-points) and 3.3 min (80 atoms, 15 k-points, bands at 29 k-points) on 16 vCPUs (AMD EPYC).", "r²SCAN+U single point with band energies (8 atoms, 98 k-points, bands at 1 k-point, spin-polarised): 10 s on 4 vCPUs (AMD EPYC).", "HSE06 single point with band energies (8 atoms, 98 k-points, bands at 3 k-points, spin-polarised): 20 s on 16 vCPUs (AMD EPYC).", "HSE06 single point, 2 runs (spin-polarised, cell with vacuum): 9.5 min (24 atoms, 9 k-points) and 39 min (48 atoms, 6 k-points) on 16 vCPUs (AMD EPYC).", "Together these used 20 vCPU-hours.", "These runs were for 3 cuts of its faces together."]}}